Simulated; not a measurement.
{"formula": "Os2As3P", "space_group": "Pm", "property": "electric field gradients and quadrupole couplings", "method": {"name": "r²SCAN", "program": "dft", "known_error": "These runs use's own PAW data, which differ from the ground state's."}, "notes": ["The gradients are for atoms at rest. Vzz is the tensor's principal value of largest size. A coupling is the size of eQVzz/h, for the isotope's tabulated quadrupole moment Q (Stone, IAEA, INDC(NDS)-0833, 2021). A site's number counts its element's sites in the structure's order.", "Spin–orbit coupling is left out, which can move the gradients at and beside Os. In our tests it moved some heavy elements' by next to nothing, and Bi's in Bi₂Se₃ by over half.", "The remaining notes are on the crystal's structure and ground state.", "With spin–orbit coupling a gap in r²SCAN is usually too narrow, so it needn't be nearer the real one than the gap without."], "values": {"sites": {"Os1": {"Vzz_1e21_V_per_m2": 37.8, "asymmetry": 0.58, "Vzz_axis": "along b", "isotope": "189Os", "quadrupole_coupling_size_MHz": 786, "highest_NQR_line_MHz": 414}, "Os2": {"Vzz_1e21_V_per_m2": 37.4, "asymmetry": 0.61, "Vzz_axis": "along b", "isotope": "189Os", "quadrupole_coupling_size_MHz": 778, "highest_NQR_line_MHz": 412}, "As1": {"Vzz_1e21_V_per_m2": -16.9, "asymmetry": 0.52, "isotope": "75As", "quadrupole_coupling_size_MHz": 127, "highest_NQR_line_MHz": 66.4}, "As2": {"Vzz_1e21_V_per_m2": -16.5, "asymmetry": 0.51, "isotope": "75As", "quadrupole_coupling_size_MHz": 124, "highest_NQR_line_MHz": 64.8}, "As3": {"Vzz_1e21_V_per_m2": -16.7, "asymmetry": 0.8, "isotope": "75As", "quadrupole_coupling_size_MHz": 125, "highest_NQR_line_MHz": 69.0}, "P": {"Vzz_1e21_V_per_m2": -7.28, "asymmetry": 0.04}}}, "structure": {"cell": {"a": 5.345, "b": 3.015, "c": 6.137, "beta": 90.9}, "sites": [["Os", "1a", 0, 0, 0], ["Os", "1b", 0.4817, 0.5, 0.4852], ["As", "1a", 0.1575, 0, 0.629], ["As", "1a", 0.816, 0, 0.3609], ["As", "1b", 0.6492, 0.5, 0.8677], ["P", "1b", 0.3128, 0.5, 0.129]], "relaxed_in": "r²SCAN", "starting_structure": "a calculated one from the Open Quantum Materials Database"}, "ground_state": {"method": "r²SCAN", "program": "dft", "energy_above_hull_meV_per_atom": 11, "magnetic_order": "none"}, "notes_on_the_results": {"notes": ["By Löwdin's projections in the DFT code, Os1's d orbitals hold 7.15 electrons, and dxy + dx²−y² − (dxz + dyz)/2 − dz² is +0.25, with z along the axis of Vzz; Os2's d orbitals hold 7.16 electrons, and dxy + dx²−y² − (dxz + dyz)/2 − dz² is +0.23, with z along the axis of Vzz. These counts move charge from anions to cations, so they compare only between sites with like neighbours, and to about 0.03 electron. A positive imbalance makes Vzz more positive, but uneven p orbitals, which aren't counted, often outweigh it.", "We haven't compared a gradient at Os1 and Os2 with measurement, so the known error doesn't cover it.", "The remaining notes are on the crystal's structure and ground state.", "At its size, the gap in r²SCAN is typically 20 to 40% too narrow, by our tests, and can be under half the real one."]}, "run_times": {"this_property": ["r²SCAN single point with electric field gradients (6 atoms, 360 k-points): 43 s on 4 vCPUs (Intel Xeon).", "r²SCAN single point (6 atoms, 360 k-points): 22 s on 4 vCPUs (Intel Xeon).", "Together these used 4.3 vCPU-minutes."]}}